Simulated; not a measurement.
{"material": "amorphous SiO₂/largely crystalline HfO₂ with an oxide layer of 50% Ac and 50% Zr", "family": "dipole layers between amorphous silica and largely crystalline hafnia", "design": {"dopant": "Zr", "codopant": "Ac", "share": 50}, "added_cations_1e14_per_cm2": {"Ac": 3.63, "Zr": 3.63}, "method": "Learned potentials made this structure. NEP89 quenched the two films, and PET-MAD relaxed them, and then, with every mass set to 25 u, melted the middle of the stack at 5000 K, held it at 3200 K for 4.5 ps, cooled it to 1400 K in 9 ps and then to 100 K, and relaxed it. r²SCAN at 500 eV (PAW, Γ point, dipole correction) then relaxed it for up to 12 steps, towards 0.12 eV/Å. Atoms tagged 0 stayed where the potentials put them, and those tagged 2 moved as one body. The undoped stacks' and crystalline oxides' values were calculated beforehand in the DFT code, with the same PAW files. A threshold shift is the vacuum step of a blank, which is the same stack with a layer of HfO₂, less this stack's.", "check_against_measurements": "This method missed its check: for six elements, differences between mean shifts were 0.32 V off, where 0.25 was allowed and predicting no change gives 0.44. That supports a large change's direction, and not its size. The other quantities are unchecked. No measured shift was compared for Ac. No measured shift was compared for Zr.", "limits": "There is no silicon channel, gate metal or fixed charge, and the layer was put at the interface by hand. The potentials have no explicit long-range electrostatics. PET-MAD's energies favour large dipoles more than r²SCAN's do, so it probably exaggerates differences between layers. The slab's free faces can set its gap. The melt's height is fixed by an assumed volume for each oxide, which the added thickness mostly repeats.", "note": "This is one small glass. Its step scatters from glass to glass by 0.6 to 1.2 V, depending on the layer, so only the mean of many is a prediction. A state's shares are as the DFT code divides it among the atoms, and another division would give other shares.", "zero_of_the_shifts": "The blank only adds HfO₂ to HfO₂, which should shift nothing, yet its vacuum step lies 0.26 ± 0.05 V from that of the stack with no layer, for an unknown cause. So the zero of these shifts is unsure by about that much, and those from the blank were mostly more negative than the measured ones.", "threshold_shift_of_all_cells_V": {"mean": -0.488, "standard_error": 0.071, "cells": 126, "mean_from_the_stack_with_no_layer": -0.225}, "r2SCAN": {"vacuum_step_hafnia_less_silica_eV": 0.402, "slab_gap_eV": 3.787, "highest_filled_state_shares": {"Si": 0.0, "O": 0.95, "Hf": 0.05, "Ac": 0.0, "Zr": 0.0}, "lowest_empty_state_shares": {"Si": 0.21, "O": 0.68, "Hf": 0.01, "Ac": 0.06, "Zr": 0.04}, "threshold_shift_V": -2.018, "largest_force_left_eV_per_angstrom": 0.044, "dopants": {"Ac": {"effective_coordination_number": 5.26, "oxygen_bond_angstrom": 2.508, "share_of_its_oxygens_on_Si": 0.5, "share_of_its_oxygens_on_Hf": 0.41}, "Zr": {"effective_coordination_number": 5.76, "oxygen_bond_angstrom": 2.115, "share_of_its_oxygens_on_Si": 0.38, "share_of_its_oxygens_on_Hf": 0.57}}, "Si_O_Si_bridges": 42, "oxygens_on_one_Si": 12, "O_O_bonds": 0}, "structure_from_the_learned_potentials": {"cell_angstrom": [10.5, 10.5, 29.0], "elements": "Si O Si O O O O O O Si O O O O Si Si O Si O Si O O O O Si O Si Si O O Si O O Si Si Si O O O Si O Si O O O Si Si Si Si O O O O O O O O O O O Si Si O O Si O O Si O O O O Hf O O O O O O O O O O O Hf Hf Hf O Hf O O O O O Hf Hf O O Hf O Hf O O O Hf O O O O Hf Hf O O Hf O O O O Hf Hf O O Hf Hf O O Hf O O Hf O O O Hf Hf O O O Hf O Hf O Hf O O Ac Zr Ac O O O Ac O O O O O Zr Ac O O O Zr O O Zr", "tags": "1110101011001010111000011000011000001001101011011110011011100010000111001111212221121112122211122121222212112221222121112112111221111221122122221111111111111111111111", "positions_angstrom": [[5.17, 8.387, 11.633], [10.414, 0.94, 10.121], [2.28, 7.712, 12.838], [9.895, 1.526, 6.034], [5.919, 1.96, 13.05], [2.95, 8.216, 5.311], [6.328, 7.51, 12.389], [3.954, 6.67, 8.736], [8.67, 2.879, 10.126], [8.844, 1.312, 10.555], [7.539, 0.433, 5.265], [5.524, 9.154, 5.236], [2.132, 6.58, 14.0], [8.316, 4.594, 7.677], [8.317, 10.021, 15.193], [4.426, 3.384, 8.559], [3.503, 1.31, 12.09], [6.988, 5.27, 8.445], [1.893, 2.424, 10.448], [0.412, 2.685, 6.576], [1.203, 8.597, 7.223], [1.874, 0.763, 8.201], [1.94, 2.366, 6.16], [6.408, 6.793, 8.093], [7.232, 7.527, 13.792], [10.326, 4.081, 6.011], [7.068, 9.426, 5.706], [8.041, 10.284, 8.306], [0.317, 2.795, 8.205], [5.384, 8.398, 10.0], [3.309, 2.747, 11.275], [9.375, 7.399, 7.257], [2.1, 6.208, 6.806], [9.219, 7.242, 5.639], [4.06, 9.236, 5.966], [2.875, 1.327, 7.011], [3.251, 3.893, 12.375], [3.12, 4.274, 8.231], [8.546, 5.795, 5.314], [8.572, 4.382, 10.8], [5.29, 9.924, 12.129], [1.636, 7.568, 6.033], [8.524, 9.131, 16.57], [5.764, 4.244, 8.206], [7.437, 5.227, 10.012], [4.828, 0.752, 12.936], [8.265, 1.59, 6.142], [5.094, 7.766, 8.518], [0.453, 6.61, 10.372], [4.45, 2.975, 10.134], [7.908, 0.118, 9.895], [0.289, 7.352, 5.106], [3.415, 0.221, 5.967], [9.912, 5.394, 10.813], [1.091, 7.144, 11.774], [9.588, 9.929, 7.97], [8.573, 6.671, 13.692], [3.728, 7.706, 12.047], [8.808, 1.171, 12.154], [7.849, 1.303, 7.721], [10.303, 8.498, 8.02], [2.657, 5.803, 8.28], [1.532, 5.912, 9.419], [7.112, 9.356, 7.338], [8.732, 4.411, 6.133], [4.313, 8.902, 7.517], [8.168, 8.371, 5.105], [1.029, 1.746, 9.221], [1.921, 9.217, 13.326], [10.386, 7.909, 9.554], [4.19, 2.051, 7.657], [7.878, 3.098, 5.64], [7.402, 9.909, 18.325], [0.654, 5.515, 16.022], [0.72, 5.906, 20.24], [9.358, 0.687, 17.927], [0.69, 4.255, 23.894], [4.253, 0.814, 20.119], [4.191, 4.256, 23.894], [0.69, 9.505, 23.895], [9.442, 1.846, 21.885], [0.658, 7.58, 18.424], [4.801, 2.895, 15.952], [7.691, 9.504, 23.894], [5.38, 0.94, 16.174], [3.565, 3.844, 17.312], [5.916, 6.812, 19.733], [4.192, 9.504, 23.894], [2.425, 6.98, 19.575], [5.942, 9.821, 22.075], [5.939, 1.848, 21.885], [9.442, 9.821, 22.074], [6.032, 8.599, 18.975], [6.095, 9.522, 16.586], [2.256, 6.75, 16.217], [2.44, 8.354, 23.465], [4.188, 7.064, 23.832], [7.653, 9.09, 14.057], [9.442, 3.104, 23.467], [0.144, 3.223, 19.401], [4.192, 5.689, 22.364], [7.693, 4.255, 23.895], [7.694, 7.062, 23.835], [4.192, 1.814, 23.841], [9.508, 6.881, 19.707], [2.441, 4.573, 22.076], [3.535, 7.434, 17.786], [3.695, 8.218, 15.425], [9.442, 4.568, 22.072], [5.942, 3.104, 23.468], [9.442, 8.353, 23.466], [7.571, 0.482, 20.15], [0.691, 7.062, 23.838], [4.193, 0.442, 22.369], [2.435, 7.1, 21.881], [4.15, 6.046, 20.225], [0.692, 1.814, 23.84], [4.365, 0.326, 14.448], [0.401, 4.52, 17.953], [10.373, 9.182, 17.521], [2.443, 1.852, 21.886], [4.909, 3.416, 18.738], [9.456, 1.765, 19.748], [2.441, 3.106, 23.469], [0.706, 0.568, 20.152], [2.625, 8.96, 19.617], [2.517, 0.276, 19.219], [5.942, 4.572, 22.076], [5.942, 7.097, 21.883], [5.949, 2.012, 19.781], [7.676, 6.048, 20.247], [1.779, 2.932, 17.108], [6.409, 1.228, 17.923], [7.692, 0.439, 22.367], [0.691, 5.691, 22.365], [9.621, 3.303, 16.848], [6.06, 6.146, 17.81], [7.691, 1.812, 23.837], [0.693, 0.441, 22.368], [9.215, 5.614, 18.188], [7.694, 5.688, 22.365], [9.444, 7.097, 21.883], [5.941, 8.354, 23.464], [2.442, 9.825, 22.077], [1.115, 8.487, 16.004], [0.741, 0.786, 12.877], [0.191, 1.746, 16.245], [10.365, 5.262, 13.82], [8.294, 4.073, 12.356], [1.731, 1.158, 14.928], [3.73, 0.34, 17.164], [5.005, 4.637, 14.008], [7.194, 3.87, 14.871], [3.809, 5.339, 15.926], [9.976, 2.654, 14.258], [1.292, 0.131, 17.381], [8.939, 8.7, 19.055], [5.246, 7.714, 16.679], [7.392, 4.147, 17.408], [7.739, 3.002, 19.535], [9.838, 0.066, 14.969], [6.212, 6.903, 14.928], [7.944, 2.48, 13.726], [2.305, 5.327, 18.116], [7.427, 0.925, 15.226], [2.574, 9.947, 15.653]]}, "structure_after_r2SCAN": {"cell_angstrom": [10.5, 10.5, 29.0], "elements": "Si O Si O O O O O O Si O O O O Si Si O Si O Si O O O O Si O Si Si O O Si O O Si Si Si O O O Si O Si O O O Si Si Si Si O O O O O O O O O O O Si Si O O Si O O Si O O O O Hf O O O O O O O O O O O Hf Hf Hf O Hf O O O O O Hf Hf O O Hf O Hf O O O Hf O O O O Hf Hf O O Hf O O O O Hf Hf O O Hf Hf O O Hf O O Hf O O O Hf Hf O O O Hf O Hf O Hf O O Ac Zr Ac O O O Ac O O O O O Zr Ac O O O Zr O O Zr", "tags": "1110101011001010111000011000011000001001101011011110011011100010000111001111212221121112122211122121222212112221222121112112111221111221122122221111111111111111111111", "positions_angstrom": [[5.203, 8.424, 11.547], [10.373, 0.95, 10.065], [2.327, 7.722, 12.733], [9.895, 1.526, 6.034], [5.926, 2.003, 12.924], [2.95, 8.216, 5.311], [6.355, 7.529, 12.261], [3.954, 6.67, 8.736], [8.637, 2.9, 10.043], [8.803, 1.34, 10.502], [7.539, 0.433, 5.265], [5.524, 9.154, 5.236], [2.218, 6.574, 13.867], [8.316, 4.594, 7.677], [8.344, 10.034, 15.029], [4.426, 3.384, 8.559], [3.508, 1.317, 12.0], [6.978, 5.276, 8.428], [1.881, 2.432, 10.404], [0.412, 2.685, 6.576], [1.203, 8.597, 7.223], [1.874, 0.763, 8.201], [1.94, 2.366, 6.16], [6.394, 6.779, 8.015], [7.294, 7.558, 13.641], [10.326, 4.081, 6.011], [7.068, 9.426, 5.706], [8.041, 10.284, 8.306], [0.317, 2.795, 8.205], [5.442, 8.421, 9.918], [3.293, 2.757, 11.236], [9.375, 7.399, 7.257], [2.1, 6.208, 6.806], [9.219, 7.242, 5.639], [4.06, 9.236, 5.966], [2.875, 1.327, 7.011], [3.192, 3.93, 12.284], [3.12, 4.274, 8.231], [8.546, 5.795, 5.314], [8.558, 4.398, 10.747], [5.321, 9.968, 11.996], [1.636, 7.568, 6.033], [8.55, 9.121, 16.383], [5.764, 4.244, 8.206], [7.411, 5.262, 9.987], [4.854, 0.786, 12.818], [8.265, 1.59, 6.142], [5.1, 7.754, 8.49], [0.438, 6.612, 10.338], [4.463, 2.974, 10.117], [7.876, 0.117, 9.875], [0.289, 7.352, 5.106], [3.415, 0.221, 5.967], [9.901, 5.393, 10.719], [1.115, 7.15, 11.698], [9.588, 9.929, 7.97], [8.638, 6.724, 13.497], [3.752, 7.741, 11.899], [8.762, 1.183, 12.081], [7.849, 1.303, 7.721], [10.303, 8.498, 8.02], [2.657, 5.803, 8.28], [1.506, 5.921, 9.369], [7.112, 9.356, 7.338], [8.732, 4.411, 6.133], [4.313, 8.902, 7.517], [8.168, 8.371, 5.105], [1.016, 1.743, 9.212], [1.974, 9.22, 13.216], [10.369, 7.927, 9.545], [4.19, 2.051, 7.657], [7.878, 3.098, 5.64], [7.429, 9.94, 18.122], [0.721, 5.572, 15.89], [0.73, 5.917, 20.001], [9.393, 0.735, 17.694], [0.702, 4.284, 23.66], [4.286, 0.857, 19.908], [4.203, 4.284, 23.66], [0.703, 9.533, 23.661], [9.455, 1.874, 21.651], [0.693, 7.659, 18.272], [4.84, 2.946, 15.789], [7.703, 9.532, 23.66], [5.401, 0.995, 16.022], [3.613, 3.901, 17.143], [5.931, 6.859, 19.514], [4.204, 9.532, 23.66], [2.45, 7.035, 19.378], [5.954, 9.85, 21.841], [5.952, 1.877, 21.651], [9.454, 9.849, 21.84], [6.05, 8.635, 18.74], [6.141, 9.58, 16.376], [2.321, 6.79, 16.041], [2.452, 8.382, 23.231], [4.2, 7.092, 23.598], [7.692, 9.133, 13.864], [9.454, 3.133, 23.233], [0.194, 3.221, 19.191], [4.204, 5.717, 22.13], [7.705, 4.283, 23.661], [7.706, 7.091, 23.601], [4.205, 1.843, 23.608], [9.526, 6.933, 19.49], [2.453, 4.602, 21.842], [3.559, 7.499, 17.592], [3.755, 8.262, 15.234], [9.454, 4.597, 21.838], [5.954, 3.132, 23.234], [9.454, 8.382, 23.232], [7.593, 0.498, 19.936], [0.703, 7.091, 23.605], [4.205, 0.47, 22.135], [2.448, 7.128, 21.647], [4.172, 6.087, 20.01], [0.704, 1.842, 23.606], [4.399, 0.337, 14.312], [0.456, 4.575, 17.788], [10.408, 9.231, 17.323], [2.455, 1.88, 21.653], [4.962, 3.47, 18.557], [9.484, 1.787, 19.53], [2.453, 3.134, 23.235], [0.712, 0.563, 19.93], [2.7, 9.011, 19.413], [2.551, 0.32, 19.022], [5.955, 4.6, 21.843], [5.954, 7.125, 21.649], [5.98, 2.053, 19.574], [7.689, 6.086, 20.012], [1.838, 2.975, 16.921], [6.452, 1.278, 17.73], [7.705, 0.467, 22.133], [0.703, 5.719, 22.131], [9.685, 3.375, 16.634], [6.05, 6.185, 17.615], [7.703, 1.841, 23.603], [0.705, 0.47, 22.134], [9.272, 5.676, 17.974], [7.706, 5.716, 22.131], [9.457, 7.125, 21.649], [5.953, 8.382, 23.231], [2.454, 9.854, 21.844], [1.164, 8.526, 15.838], [0.712, 0.733, 12.755], [0.246, 1.796, 16.091], [10.398, 5.242, 13.721], [8.281, 4.088, 12.282], [1.773, 1.181, 14.758], [3.773, 0.377, 17.005], [5.044, 4.672, 13.849], [7.25, 3.907, 14.741], [3.869, 5.391, 15.772], [10.013, 2.656, 14.09], [1.333, 0.178, 17.2], [8.964, 8.75, 18.847], [5.294, 7.77, 16.495], [7.424, 4.208, 17.248], [7.78, 3.019, 19.362], [9.869, 0.073, 14.825], [6.293, 6.953, 14.788], [7.971, 2.48, 13.651], [2.363, 5.373, 17.947], [7.465, 0.942, 15.082], [2.617, 9.979, 15.488]]}, "run_times": ["melt and quench of 2 cells with the learned potential PET-MAD, 64 runs (166 atoms): 3,029 to 5,940 s each on 4 vCPUs (AMD EPYC, Intel Xeon).", "r²SCAN relaxation, 128 runs (166 atoms): 300 to 3,095 s each on 16 vCPUs (AMD EPYC, Intel Xeon).", "HSE06 single point, 4 runs (166 atoms): 790 to 1,558 s each on 16 vCPUs (AMD EPYC, Intel Xeon)."]}